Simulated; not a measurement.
{"formula": "La2CuAu", "space_group": "Amm2", "property": "orbital make-up of the electronic states", "method": {"name": "r²SCAN, with Löwdin's projections of the states", "program": "our DFT code", "known_error": "In our tests on 61 crystals, our DFT code and VASP agreed within 0.05 eV on a centre and 1 point on a share nine times in ten, but another choice of orbitals often changes a share by 10 to 60% of itself, and typically moves a centre by 0.1 eV, or by 0.3 for an early metal's d and 0.7 for a metal's p."}, "notes": ["Our DFT code projects the states on free atoms' orbitals, made orthogonal by Löwdin's method, and our own script averages over energy, so counts and shares are approximate.", "A shell's centre is the mean energy of the middle 80% of its filled states, over all its element's atoms, and its marks are the means around their 10% and 90% points. Its count includes its share of the bonds, so a formally empty shell has one too.", "Energies are from the Fermi level, and states are counted down to −12 eV, or −17 for La 5d. A shell may have gaps between its marks, so its centre is a mean and needn't be a level. Weight in a distant band can pull a mark far out, and the centre too.", "Densities of states are of both spins, and are converged to about 5%, except beside narrow peaks and in dips. Those at the Fermi level are averaged over about 0.1 eV, so beside a steep edge they take in its tail.", "The rest of the states lies in shells that aren't named, such as most elements' outer s, or in no orbital, as between the atoms. Most metals' empty p shells aren't projected on, so their neighbours' counts and shares take in part of that weight.", "The d shell of La is wide enough to take in part of the neighbours' states, so its weight in the filled states and at the Fermi level can be too high.", "The f shell of La is empty in the free atom, so its count is mixed in from other states, and its weight in the filled states and at the Fermi level depends much on the projection.", "These states are calculated without spin–orbit coupling, which would split Au 5d."], "structure": {"cell": {"a": 4.703, "b": 3.971, "c": 11.388}, "sites": [["La", "2a", 0, 0, 0], ["La", "2b", 0.5, 0, 0.2714], ["Cu", "2a", 0, 0, 0.7121], ["Au", "2b", 0.5, 0, 0.5591]], "relaxed_in": "r²SCAN", "starting_structure": "a calculated one from the Alexandria database"}, "values": {"filled_shells": {"La 5d": {"electrons_per_atom": 2.3, "centre_eV": -1.88, "lower_mark_eV": -5.2, "upper_mark_eV": -0.2}, "La 4f": {"electrons_per_atom": 0.2, "centre_eV": -1.84, "lower_mark_eV": -5.2, "upper_mark_eV": -0.2}, "Cu 3d": {"electrons_per_atom": 9.7, "centre_eV": -3.06, "lower_mark_eV": -3.4, "upper_mark_eV": -2.8}, "Au 5d": {"electrons_per_atom": 9.5, "centre_eV": -5.2, "lower_mark_eV": -5.5, "upper_mark_eV": -4.5}}, "states_at_the_fermi_level_per_eV_per_atom": 0.63, "mean_states_per_eV_per_atom_in_ranges_from_the_fermi_level": {"−1.5 to 0 eV": 0.64, "−0.3 to 0 eV": 0.86, "0 to 0.3 eV": 0.76, "0 to 1.5 eV": 1.21}, "shares_at_the_fermi_level_percent": {"La 5d": 69, "La 4f": 7, "Cu 3d": 2, "Au 5d": 2, "the rest": 20}, "states_at_the_fermi_level_per_eV_per_atom_of_its_element": {"La 5d": 0.87, "La 4f": 0.092, "Cu 3d": 0.06, "Au 5d": 0.045}}, "ground_state": {"method": "r²SCAN", "program": "our DFT code", "energy_above_hull_meV_per_atom": 19, "magnetic_order": "none"}, "notes_on_the_results": {"notes": ["Within 1.5 eV of the Fermi level the density of states, per eV and atom and averaged over about 0.1 eV, is highest (1.93) at +0.95 eV. Within 1.5 eV of the Fermi level it is lowest (0.17) at the lower end of that range.", "The remaining notes are on the crystal's structure and ground state.", "The crystal's relaxation began in space group Pm with 4 atoms in the primitive cell, and ended within 0.03 Å of the higher symmetry of space group Amm2.", "Another structure of this formula, one from OQMD in space group Pmn2_1, lies 7 meV per atom below the crystal."]}, "run_times": {"this_property": ["Our DFT code, r²SCAN single point with density of states (4 atoms, 480 k-points, 3,024-point k-mesh for the density of states): 70 s on 16 vCPUs (Intel Xeon)."]}}